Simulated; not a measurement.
{"formula": "Sr2CoN2", "space_group": "I4/mmm", "property": "refractive index and optical absorption", "method": {"name": "r²SCAN by independent particles, moved to HSE06's gap, without excitons, local fields, phonons or spin–orbit coupling", "program": "dft", "known_error": "We have no test on magnets, and in our tests on 54 other crystals with direct gaps over 1.2 eV, it missed the refractive index measured below the gap by 3% on average."}, "notes": ["HSE06 can open a false gap in a magnetic chalcogenide, pnictide or intermetallic compound of V, Cr, Fe, Co or Ni that is really a metal, or make a real gap far too wide: in one of our tests three times the measured one.", "The onsets share the error of HSE06's gap. In our tests on 44 magnetic insulators of 3d metals, HSE06 missed the measured gap, mostly an edge of absorption, by 0.7 eV on average, and was usually too wide.", "The remaining notes are on the crystal's structure and ground state.", "r²SCAN can choose the wrong magnetic order, or give one to a crystal that really has none."], "caution": "Some of these results are doubtful; see the notes after them.", "structure": {"cell": {"a": 3.829, "c": 12.648}, "sites": [["Sr", "4e", 0, 0, 0.3484], ["Co", "2a", 0, 0, 0], ["N", "4e", 0, 0, 0.1402]], "relaxed_in": "r²SCAN", "starting_structure": "a calculated one from the Materials Project"}, "values": {"refractive_index_at_long_wavelengths": 2.39, "electronic_permittivity": 5.72, "refractive_index_at_589_nm": 2.61, "refractive_index_at_589_nm_by_polarisation": {"across c": 2.52, "along c": 2.79}, "birefringence_at_long_wavelengths": 0.286, "birefringence_at_589_nm": 0.311, "abbe_number": null, "onset_of_direct_absorption_at_1_per_μm_eV": 2.66, "onset_above_band_gap_eV": 0.39, "onset_of_direct_absorption_at_10_per_μm_eV": 2.87, "direct_absorption_at_589_nm_per_μm": 0, "efficiency_of_an_ideal_solar_cell_0.5_μm_thick_by_direct_absorption_percent": 9.0}, "ground_state": {"method": "r²SCAN", "program": "dft", "energy_above_hull_meV_per_atom": 0, "magnetic_order": "antiferromagnetic"}, "notes_on_the_results": {"notes": ["Every transition is moved up by 1.57 eV, which makes the least direct gap 2.35 eV, as in HSE06. The band gap in HSE06 is 2.27 eV, and without phonons nothing is absorbed between the two.", "The transition across r²SCAN's least direct gap is forbidden or nearly so: its Kane energy 2|p|²/m is under 0.01 eV. The first transition at that point whose mean Kane energy is 1 eV or more lies 2.64 eV higher.", "Direct absorption that is under 1 per μm, but can still matter in a thick piece, begins at the least direct gap of 2.35 eV.", "Some polarisation reaches 1 per μm at 2.61 eV, and at 2.82 eV all of them do, a spread of 0.21 eV. By axis, it is first reached at 2.76 eV across c and 2.62 eV along c.", "Up to 9 eV, the mean ε₂, smoothed, has peaks of 5.7 at 3.8 eV, 10 at 4.4 eV, 5.6 at 5.5 eV and 4.1 at 7.6 eV.", "The mean index rises by 0.2717 from 656 to 486 nm, for an Abbe number of 5.9, which doesn't count, since the crystal absorbs at or near those wavelengths.", "Sunlight (AM1.5G) offers 9.4 mA/cm² above the band gap of 2.27 eV, of which a film 500 nm thick on a mirror, with no reflection at its front, absorbs 5.0 by direct transitions. With only the radiative loss of a perfect absorber with that gap, a film's efficiency would be 9.0%. That is as uncertain as the absorption near the edge.", "The shift exceeds the gap that it corrects, so the strength of the absorption near the edge is uncertain. Where that absorption is strong, the index is uncertain too, even at long wavelengths. In a magnet one shift for all transitions is crude, and those within an ion's own shell, which colour many such crystals, are missing.", "The order of its spins splits polarisations that the given structure makes alike, so the spread of the onsets is unsure, and the birefringence may owe something to that order.", "The remaining notes are on the crystal's structure and ground state.", "Without a U, the gap in r²SCAN of a compound with moments on an open d shell can be several times too narrow."]}, "run_times": {"this_property": ["HSE06 single point with band energies (10 atoms, 36 k-points, bands at 4 k-points, spin-polarised): 23 s on 16 vCPUs (AMD EPYC).", "r²SCAN single point with independent-particle optics, 2 runs (10 atoms, 225 k-points, spin-polarised): 21 s (1 k-point for the optics, 45 empty bands) and 2.2 min (67 empty bands) on 16 vCPUs (AMD EPYC).", "Together these used 47 vCPU-minutes."]}}